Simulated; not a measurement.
{"what": "the Si 2p and O 1s XPS lines at a defect", "defect": "a dangling bond on Si, backed by three O", "place": "3.6 Å into the amorphous SiO₂ from interface 2, strained Si₀.₇₅Ge₀.₂₅(001) under SiO₂", "stack": "SiO₂ on strained Si₀.₇₅Ge₀.₂₅(001)", "model": "The clean cell has 208 atoms and is 10.9 × 10.9 Å in the plane. It repeats 18 Å of Si₀.₇₅Ge₀.₂₅ and 12 Å of amorphous SiO₂, with no vacuum. In the plane the Si₀.₇₅Ge₀.₂₅ has r²SCAN's lattice constant of Si (a = 5.444 Å). The alloy is ordered, but its atoms that bond to the film's anions are all Si, and so are those that bear H. Its band edges are those of a 16-atom cell of another order, which in r²SCAN lay within 0.06 eV (about 10% of the gap) of the mean of six random 64-atom ones. The film is one small, fully bonded network of about 2.2 g/cm³, which stands in for the glass. The channel's atoms with one, two and three bonds to O number 2, 5 and 2 at interface 1, and 2, 5 and 0 at interface 2. The cell has the bonds of a model of SiO₂ on Si(001). That is one of 48 networks that were annealed by switching bonds under a model of springs, with six H atoms on chosen sorts of site. The learned potential PET-MAD relaxed the lowest, and r²SCAN chose among eight for a low energy, a clean gap, a small field in the channel and a usual density. The cell was aged until 47 anneals and pushes with PET-MAD proposed nothing that r²SCAN put 0.01 eV lower. r²SCAN then relaxed its atoms and its period. A real interface has many local structures, and this is only one. The disorder of so small a cell leaves a built-in field of about 0.5 V/nm in the film, in HSE06, which shifts its levels with depth. The alloy's order has two planes of pure Si and two of half Ge in turn, which a trend with depth will follow. The three planes beside interface 2 have no Ge.", "method": "XPS binding energies by ΔSCF in VASP 6.6.1, with plane waves to 420 eV and PAW potentials, in the screened hybrid HSE06, the meta-GGA r²SCAN and the GGA PBEsol, each self-consistent. A binding energy is the total energy with one core electron taken from one atom, less the ground state's, with the atoms held. The valence electrons relax about the hole. The hole is spherical and has no spin, and the other core electrons are frozen, so there are no multiplets, spin–orbit splittings, satellites or widths. The structures were relaxed beforehand in our DFT code's HSE06. The runs have the one k-point (¼, ¼, ¼). The electron leaves the cell, and the hole's periodic images are removed by this study's own solution of Komsa and Pasquarello's model, with the layers' calculated optical permittivities. That leaves a lone hole at its nearest interface, with the thick layer on each side going on for ever, and with any layer of under 8.5 Å between them as it is. No layer has free carriers. The defect has the lowest form that a search found near its site, from starts that were built by rule or proposed by learned potentials. It's named as it was built, and its bonds show what it became. Only a few of the added and near atoms have a hole. Most near ones were picked for a bond to an added atom or for the largest change of their potential in our DFT code, so they aren't typical. Each charge has the spin that a search for lower electronic states found in our DFT code, and keeps it with the hole. Of the charges that stayed at the defect, those given are up to three that HSE06 has lowest as the Fermi level crosses the gap of Si₀.₇₅Ge₀.₂₅, with the one at its top, and the neutral one of a bare O vacancy. None under −4 was tried, and those over +4 only for some impurities and added protons. The defect's own images are removed by that model too, with static permittivities, and its cell is lined up with the clean stack at the far atoms. The PAW files are Ge_d_GW, H, O and Si_GW. VASP's warning from BRMIX comes once, as a charged cell's run starts from neutral atoms' densities, and is harmless there. Where mixing didn't settle, a run went on by direct minimisation, and any error from FEXCP is that first try's.", "known_errors": "Against measurements, this study's HSE06 values (r²SCAN's at metals) were off on average by 0.32 eV (28.4%) in 55 shifts of atoms at interfaces or defects (with the right sign in 50 of the 51 of 0.3 eV or more), 0.33 eV (12.1%) in 16 shifts between layers (with the right sign in 16 of the 16 of 0.3 eV or more) and 0.42 eV (42% of a typical shift of 1 eV) in 38 lines counted from another element's or from a metal's Fermi level. Our marks are 25% with nine right signs in ten for each of the first two groups, and 0.5 eV for the third. By those, the first misses. Without GeO₂'s values, whose miss led us to change Ge's PAW file, the first group was 0.29 eV (26.6%) off, and the first misses. 49 more measured values have no calculated one. A measured peak's assignment to a bonding is itself often inferred, and some were measured on another shell, as Ga's and Ge's 3d. Of the shifts in the first two groups, Si's 36 were 0.20 eV (10.8%) off; O's 12 were 0.50 eV (32.1%) off. As a test of the frozen core, HSE06's shifts between gas molecules were set against all-electron ΔSCF in PySCF: Si 2p was, on average over 5 shifts, 0.26 eV (12%) too large; O 1s was, on average over 15 shifts, 0.02 eV (1%) off. In r²SCAN, a cell of twice the area moved six shifts in three clean stacks by up to 0.04 eV (4% of a shift of 1 eV), and a 4 × 4 mesh of k-points by up to 0.01. A shift between two layers includes this model's interface dipole. Its error can only be judged from the band offsets, which have the functional's own error too. Over this study's defects the size checks average 0.02, 0.03 and 0.07 eV at charges 0, ±1 and ±2 (about 9, 3 and 6% of the initial-state changes), though far-reaching forms have none. At ±3 and ±4, where few have one, the correction for the defect's images averages 0.4 eV (25%). No higher charge has one, so those are the least sure. ", "notes": ["An unpaired electron splits the lines of the atoms that it lies on, and the values are of the mean.", "No value is given where it wasn't run, as r²SCAN's hole had drawn electrons into an empty level. That is so in HSE06 for Si112 in charge 0.", "No value is given where the hole pulls an empty level under the filled ones, and draws electrons into it, which sudden photoemission need not do. That is so in r²SCAN and PBEsol for Si112 in charge 0 and O151 in charge 0.", "No value is given where a run didn't converge or gave no result. That is so in HSE06 for O151 in charge 0."], "conventions": "A shift is positive where the binding energy is higher, and counts from a layer's mean line in the clean stack: Si 2p from that of the Si₀.₇₅Ge₀.₂₅ and O 1s from that of the amorphous SiO₂. A mean line is that of the layer's regular inner atoms, with their mean initial state and the mean screening of up to three of them. A shift's initial-state part is that of the core's Kohn–Sham level in the ground state, and its final-state part is the rest, which comes from how the hole is screened. Each binding energy is calculated as a difference from the same line in a gas, and put on an absolute scale by the measured Si 2p at 107.3 eV in SiH₄ (as given in Ozaki, arXiv:1607.05544, 2016) and O 1s at 539.9 eV in H₂O (as given in Huang, J. Chem. Theory Comput., 20, 7990, 2024). A shift uses no measured value. The valence edge of Si₀.₇₅Ge₀.₂₅ is its bulk's, at the layer's middle in the clean stack, in each functional's own bands, and a crystal's includes spin–orbit coupling. Its distance from this cell's last filled level is our DFT code's, with r²SCAN's for PBEsol. A measurement from the Fermi level is higher by that level's height over the edge. An IAO charge is an atom's charge in our DFT code's intrinsic atomic orbitals, in HSE06, without the hole. Atoms keep their numbers in the clean stack. A depth counts from the plane that divides two layers, which an interface's own atoms can lie on either side of. Both interfaces are strained Si₀.₇₅Ge₀.₂₅(001) under SiO₂. Added atoms follow the last. A change is an atom's binding energy with the defect, less its own in the clean stack. Places in Å count from the defect's centre, with z across the layers. A size check is what a cell of twice the area, relaxed again, would add to a line's initial-state part, going by the potential at that atom in our DFT code's HSE06. The values don't include it.", "mean_lines_of_the_clean_stack": [{"line": "Si 2p", "layer": "Si₀.₇₅Ge₀.₂₅", "inner_atoms": 56, "of_which_a_hole_counts_in_the_mean": 1, "shift_eV": "the zero", "Si 2p binding energy from the valence edge of Si₀.₇₅Ge₀.₂₅, eV": {"HSE06": 99.41, "r²SCAN": 99.53, "PBEsol": 99.84}, "standard_deviation_of_their_initial_state_shifts_in_PBEsol_eV": 0.09, "slope_of_the_layer's_initial_state_shifts_along_z_in_PBEsol_eV_per_nm": -0.04, "part of the line that is screening by the other layers, in the continuum model, eV": 0.02}, {"line": "Si 2p", "layer": "amorphous SiO₂", "inner_atoms": 17, "of_which_a_hole_counts_in_the_mean": 3, "shift_eV": {"HSE06": 4.19, "r²SCAN": 4.3, "PBEsol": 3.9}, "Si 2p binding energy from the valence edge of Si₀.₇₅Ge₀.₂₅, eV": {"HSE06": 103.6, "r²SCAN": 103.83, "PBEsol": 103.75}, "standard_deviation_of_their_initial_state_shifts_in_PBEsol_eV": 0.22, "slope_of_the_layer's_initial_state_shifts_along_z_in_PBEsol_eV_per_nm": 0.67, "part of the line that is screening by the other layers, in the continuum model, eV": -0.24}, {"line": "O 1s", "layer": "amorphous SiO₂", "inner_atoms": 28, "of_which_a_hole_counts_in_the_mean": 3, "shift_eV": "the zero", "O 1s binding energy from the valence edge of Si₀.₇₅Ge₀.₂₅, eV": {"HSE06": 532.59, "r²SCAN": 532.88, "PBEsol": 533.03}, "standard_deviation_of_their_initial_state_shifts_in_PBEsol_eV": 0.15, "slope_of_the_layer's_initial_state_shifts_along_z_in_PBEsol_eV_per_nm": 0.67, "part of the line that is screening by the other layers, in the continuum model, eV": -0.24}], "the_same_atoms_in_the_clean_stack": [{"atom": "Si112", "place": "3.6 Å into the amorphous SiO₂ from interface 2", "bonds_angstrom": {"H113": 1.466, "O195": 1.614, "O199": 1.62, "O151": 1.637}, "iao_charge": 1.59, "Si 2p shift, eV": {"HSE06": 3.64, "r²SCAN": 3.75, "PBEsol": 3.39}, "parts_of_PBEsol's_shift_eV": {"initial_state": 1.08, "final_state": 2.31}}, {"atom": "O151", "place": "3.0 Å into the amorphous SiO₂ from interface 2", "bonds_angstrom": {"Si130": 1.619, "Si112": 1.637}, "bond_angles_degrees": [133], "iao_charge": -0.92, "O 1s shift, eV": {"HSE06": -0.2, "r²SCAN": -0.2, "PBEsol": -0.19}, "parts_of_PBEsol's_shift_eV": {"initial_state": -0.03, "final_state": -0.16}}], "with_the_defect": [{"charge": "0", "net_spin_moment_mu_B": 1, "hirshfeld_spins_in_dft's_HSE06": {"Si112": 0.7}, "Fermi levels at which our DFT code's HSE06 has it lowest of the charges that stayed at the defect, in eV over the valence edge of Si₀.₇₅Ge₀.₂₅ where that layer comes nearest, in a gap of 0.91 eV": [0.0, 0.91], "place": "3.6 Å into the amorphous SiO₂ from interface 2", "atoms_with_a_hole": [{"atom": "Si112", "which": "0.0 Å from the defect's centre", "place": "3.6 Å into the amorphous SiO₂ from interface 2", "bonds_angstrom": {"O195": 1.62, "O199": 1.626, "O151": 1.645}, "bond_angles_degrees": [106, 109, 112], "iao_charge": 1.4, "size_check_eV": 0.0}, {"atom": "O151", "which": "1.6 Å from the defect's centre", "place": "3.0 Å into the amorphous SiO₂ from interface 2", "bonds_angstrom": {"Si130": 1.622, "Si112": 1.645}, "bond_angles_degrees": [133], "iao_charge": -0.91, "size_check_eV": 0.0}], "near_atoms_angstrom": {"Si112": [0.0, 0.0, 0.0], "O195": [-0.77, -0.81, -1.17], "O199": [-1.08, 0.5, 1.11], "O151": [1.1, -1.06, 0.63], "Si130": [2.4, -1.79, 0.0], "Si121": [-1.48, -1.37, -2.49], "Si129": [-2.02, 1.33, 2.14], "O143": [3.29, -0.62, -0.69], "O164": [1.92, -2.88, -1.09], "O145": [-1.37, -0.27, -3.67], "O160": [-0.75, -2.72, 2.87], "O189": [-2.69, 2.63, 1.43], "O154": [-1.17, 1.8, 3.42], "O176": [-3.01, -1.67, -2.16], "O205": [1.22, -1.08, 3.76], "O147": [-0.82, -2.74, -3.02], "O185": [-3.11, 0.31, 2.78]}, "PBEsol's initial-state changes of the near atoms' lines, with no hole, eV": {"Si112 2p": 0.28, "O195 1s": 0.11, "O199 1s": 0.11, "O151 1s": 0.12, "Si130 2p": 0.02, "Si121 2p": 0.02, "Si129 2p": 0.02, "O143 1s": 0.01, "O164 1s": 0.01, "O145 1s": 0.02, "O160 1s": 0.0, "O189 1s": 0.01, "O154 1s": 0.01, "O176 1s": 0.01, "O205 1s": -0.01, "O147 1s": 0.01, "O185 1s": 0.01}}], "median minutes for one hole on 32 CPUs, with each functional starting from the last one's orbitals": {"PBEsol": 4.1, "r²SCAN": 5.2, "HSE06": 21.6}, "run_times": ["single points of the ground state in VASP, in PBEsol, then r²SCAN, then HSE06, 2 runs (207 to 208 atoms): 2,430 to 4,288 s each on 32 vCPUs (AMD EPYC).", "single points with a core hole in VASP, in PBEsol, then r²SCAN, then HSE06, 10 runs (207 to 208 atoms): 1,120 to 6,052 s each on 32 vCPUs (AMD EPYC, Intel Xeon).", "single points with a core hole in VASP, in PBEsol, then r²SCAN (207 atoms): 642 s on 32 vCPUs (Intel Xeon)."]}